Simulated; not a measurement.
{"material": "amorphous Zn₀.₇Ti₀.₃O₁.₃ on GaN", "family": "amorphous insulators on GaN and silicon carbide", "design": {"channel": "GaN", "host": "Zn", "guest": "Ti", "share": 0.3, "nitrogen": 0}, "what": "one periodic stack of amorphous Zn₀.₇Ti₀.₃O₁.₃ and GaN(0001), with two interfaces", "formula": "Ga120Ti17Zn40H18N120O83", "method": "Quenched from the melt with the learned potential PET-MAD, and partly relaxed in r²SCAN with the channel's inner planes held. The barriers use this stack's line-up, HSE06 edges for the channel, and dielectric-dependent PBE0 edges for the vibrating glass. The channel is two mirrored halves, whose backs are capped with hydrogen and face each other across a gap.", "check_against_measurements": {"summary": "Barriers for holes were compared with 18 photoemission values from three groups, mostly of simple oxides on GaN. A change of insulator within one group's values was 0.63 eV off, against 1.03 eV for predicting no change, but among the metal oxides alone it was hardly better than predicting no change. Barriers for electrons failed the same check (1.6 eV off, no better than no change), and oxynitrides, the interface's own dipole and the other properties are unchecked.", "properties": {"barrier for holes": {"bar": "missed, with an error in a change of 0.63 eV, where 0.5 was allowed and predicting no change gives 1.03", "least_change_taken_as_resolved": "0.65 eV"}}, "failed": {"barrier for electrons": "an error in a change of 1.63 eV, against a bar of 0.50 and 1.60 for predicting no change"}}, "known_limit": "Against 12 measured cases on GaN and SiC, ten of this method's conduction edges were within about 0.8 eV, as often high as low. MgO's was about 3 eV too low, and that of an oxide of Al and Ti 1.5 eV too high. So a change in the barrier for electrons between insulators was no better than predicting none.", "caveats": ["By our own rule, a cell is partly crystallised if its cations' strongest Bragg peak is over half a perfect crystal's. Glassy ones have 0.15 to 0.4 of it, and some lie between.", "The hybrid's gaps of these glasses can miss those of real films by about 2 eV either way. Silica's is 9.9 eV against a measured 8.9 (Afanas'ev and Stesmans, 2000), and MgO's barriers on GaN are 2.3 eV for holes and 0.1 for electrons, against a measured 1.2 and 2.8 (Supardan and colleagues, 2019)."], "against_photoemission": "This very pair wasn't compared. In the check's ZnO on GaN, the barrier for holes is 0.71 eV below one group's measured value. This design may miss by another amount.", "quench_ps": 14.7, "partly_crystallised": false, "strongest_bragg_peak_of_the_cations": 0.399, "barriers_ev": {"electrons": 0.472, "holes": 0.803}, "r2scan_gap_at_one_k_point_ev": 2.331, "largest_force_left_ev_angstrom": 0.064, "structure_from_learned_potential": {"lattice_angstrom": [[9.567, 5.524, 0.0], [-9.567, 5.524, 0.0], [0.0, 0.0, 47.29]], "sites_fractional": [["Ga", 0.9977, 0.4979, 0.5938], ["Ga", 0.1634, 0.8314, 0.5936], ["Ga", 0.9978, 0.9949, 0.595], ["Ga", 0.1658, 0.333, 0.593], ["Ga", 0.3312, 0.6636, 0.5913], ["Ga", 0.3325, 0.1653, 0.5962], ["Ga", 0.5001, 0.5008, 0.5908], ["Ga", 0.6652, 0.8346, 0.5937], ["Ga", 0.5009, 0.998, 0.5944], ["Ga", 0.6639, 0.331, 0.593], ["Ga", 0.8309, 0.6658, 0.5916], ["Ga", 0.8343, 0.1676, 0.5945], ["N", 0.1634, 0.6647, 0.58], ["N", 0.333, 0.9999, 0.5815], ["N", 0.1654, 0.1636, 0.5816], ["N", 0.3316, 0.4963, 0.5787], ["N", 0.4986, 0.832, 0.5793], ["N", 0.4964, 0.3302, 0.5799], ["N", 0.6649, 0.6684, 0.579], ["N", 0.8343, 0.001, 0.5808], ["N", 0.6677, 0.1659, 0.5803], ["N", 0.8311, 0.4973, 0.58], ["N", 0.9985, 0.833, 0.579], ["N", 0.999, 0.332, 0.5797], ["Ga", 0.1657, 0.6665, 0.5385], ["Ga", 0.3335, 0.0004, 0.5394], ["Ga", 0.1666, 0.1658, 0.5394], ["Ga", 0.3329, 0.4993, 0.5378], ["Ga", 0.5004, 0.8337, 0.5384], ["Ga", 0.499, 0.332, 0.5385], ["Ga", 0.6666, 0.6675, 0.538], ["Ga", 0.8339, 0.0003, 0.5391], ["Ga", 0.6671, 0.1663, 0.5388], ["Ga", 0.8332, 0.4994, 0.5385], ["Ga", 0.0001, 0.834, 0.5382], ["Ga", 0.9995, 0.3328, 0.5386], ["N", 0.0, 0.5, 0.5249], ["N", 0.1667, 0.8333, 0.5249], ["N", 0.0, 0.0, 0.5249], ["N", 0.1667, 0.3333, 0.5249], ["N", 0.3333, 0.6667, 0.5249], ["N", 0.3333, 0.1667, 0.5249], ["N", 0.5, 0.5, 0.5249], ["N", 0.6667, 0.8333, 0.5249], ["N", 0.5, 0.0, 0.5249], ["N", 0.6667, 0.3333, 0.5249], ["N", 0.8333, 0.6667, 0.5249], ["N", 0.8333, 0.1667, 0.5249], ["Ga", 0.0, 0.5, 0.4835], ["Ga", 0.1667, 0.8333, 0.4835], ["Ga", 0.0, 0.0, 0.4835], ["Ga", 0.1667, 0.3333, 0.4835], ["Ga", 0.3333, 0.6667, 0.4835], ["Ga", 0.3333, 0.1667, 0.4835], ["Ga", 0.5, 0.5, 0.4835], ["Ga", 0.6667, 0.8333, 0.4835], ["Ga", 0.5, 0.0, 0.4835], ["Ga", 0.6667, 0.3333, 0.4835], ["Ga", 0.8333, 0.6667, 0.4835], ["Ga", 0.8333, 0.1667, 0.4835], ["N", 0.1667, 0.6667, 0.4699], ["N", 0.3333, 1.0, 0.4699], ["N", 0.1667, 0.1667, 0.4699], ["N", 0.3333, 0.5, 0.4699], ["N", 0.5, 0.8333, 0.4699], ["N", 0.5, 0.3333, 0.4699], ["N", 0.6667, 0.6667, 0.4699], ["N", 0.8333, 1.0, 0.4699], ["N", 0.6667, 0.1667, 0.4699], ["N", 0.8333, 0.5, 0.4699], ["N", 0.0, 0.8333, 0.4699], ["N", 1.0, 0.3333, 0.4699], ["Ga", 0.1667, 0.6667, 0.4286], ["Ga", 0.3333, 1.0, 0.4286], ["Ga", 0.1667, 0.1667, 0.4286], ["Ga", 0.3333, 0.5, 0.4286], ["Ga", 0.5, 0.8333, 0.4286], ["Ga", 0.5, 0.3333, 0.4286], ["Ga", 0.6667, 0.6667, 0.4286], ["Ga", 0.8333, 1.0, 0.4286], ["Ga", 0.6667, 0.1667, 0.4286], ["Ga", 0.8333, 0.5, 0.4286], ["Ga", 0.0, 0.8333, 0.4286], ["Ga", 1.0, 0.3333, 0.4286], ["N", 0.0, 0.5, 0.415], ["N", 0.1667, 0.8333, 0.415], ["N", 0.0, 0.0, 0.415], ["N", 0.1667, 0.3333, 0.415], ["N", 0.3333, 0.6667, 0.415], ["N", 0.3333, 0.1667, 0.415], ["N", 0.5, 0.5, 0.415], ["N", 0.6667, 0.8333, 0.415], ["N", 0.5, 0.0, 0.415], ["N", 0.6667, 0.3333, 0.415], ["N", 0.8333, 0.6667, 0.415], ["N", 0.8333, 0.1667, 0.415], ["Ga", 0.0, 0.5, 0.3736], ["Ga", 0.1667, 0.8333, 0.3736], ["Ga", 0.0, 0.0, 0.3736], ["Ga", 0.1667, 0.3333, 0.3736], ["Ga", 0.3333, 0.6667, 0.3736], ["Ga", 0.3333, 0.1667, 0.3736], ["Ga", 0.5, 0.5, 0.3736], ["Ga", 0.6667, 0.8333, 0.3736], ["Ga", 0.5, 0.0, 0.3736], ["Ga", 0.6667, 0.3333, 0.3736], ["Ga", 0.8333, 0.6667, 0.3736], ["Ga", 0.8333, 0.1667, 0.3736], ["N", 0.1667, 0.6667, 0.3601], ["N", 0.3333, 1.0, 0.3601], ["N", 0.1667, 0.1667, 0.3601], ["N", 0.3333, 0.5, 0.3601], ["N", 0.5, 0.8333, 0.3601], ["N", 0.5, 0.3333, 0.3601], ["N", 0.6667, 0.6667, 0.3601], ["N", 0.8333, 1.0, 0.3601], ["N", 0.6667, 0.1667, 0.3601], ["N", 0.8333, 0.5, 0.3601], ["N", 0.0, 0.8333, 0.3601], ["N", 1.0, 0.3333, 0.3601], ["H", 0.3333, 1.0, 0.3385], ["H", 0.1667, 0.1667, 0.3385], ["H", 0.3333, 0.5, 0.3385], ["H", 0.5, 0.8333, 0.3385], ["H", 0.6667, 0.6667, 0.3385], ["H", 0.6667, 0.1667, 0.3385], ["H", 0.8333, 0.5, 0.3385], ["H", 0.0, 0.8333, 0.3385], ["H", 1.0, 0.3333, 0.3385], ["Ga", 0.0015, 0.5018, 0.9993], ["Ga", 0.1661, 0.8373, 0.0013], ["Ga", 0.0007, 0.0006, 0.0008], ["Ga", 0.1705, 0.3367, 0.9972], ["Ga", 0.3352, 0.6679, 0.0007], ["Ga", 0.338, 0.1711, 0.0001], ["Ga", 0.5049, 0.5012, 0.9991], ["Ga", 0.6675, 0.8364, 0.9997], ["Ga", 0.4998, 0.9992, 0.0014], ["Ga", 0.6705, 0.3373, 0.9994], ["Ga", 0.8359, 0.6688, 0.9996], ["Ga", 0.832, 0.1675, 0.9989], ["N", 0.1674, 0.6686, 0.0133], ["N", 0.3339, 0.0027, 0.014], ["N", 0.1691, 0.1701, 0.0124], ["N", 0.3363, 0.5003, 0.0128], ["N", 0.5009, 0.8332, 0.0144], ["N", 0.5044, 0.3363, 0.0137], ["N", 0.669, 0.6695, 0.0128], ["N", 0.834, 0.0028, 0.0133], ["N", 0.6673, 0.1693, 0.0133], ["N", 0.8362, 0.5023, 0.0134], ["N", 0.9991, 0.8341, 0.0145], ["N", 0.0022, 0.3343, 0.0121], ["Ga", 0.1666, 0.6666, 0.0548], ["Ga", 0.3335, 0.0006, 0.0551], ["Ga", 0.1672, 0.1677, 0.0543], ["Ga", 0.3337, 0.4995, 0.0543], ["Ga", 0.5003, 0.8331, 0.0552], ["Ga", 0.501, 0.334, 0.0548], ["Ga", 0.667, 0.667, 0.0544], ["Ga", 0.8331, 0.0004, 0.0546], ["Ga", 0.6672, 0.1675, 0.0547], ["Ga", 0.8338, 0.5003, 0.0546], ["Ga", 0.9995, 0.8331, 0.0553], ["Ga", 0.0006, 0.3334, 0.054], ["N", 0.0, 0.5, 0.0685], ["N", 0.1667, 0.8333, 0.0685], ["N", 0.0, 0.0, 0.0685], ["N", 0.1667, 0.3333, 0.0685], ["N", 0.3333, 0.6667, 0.0685], ["N", 0.3333, 0.1667, 0.0685], ["N", 0.5, 0.5, 0.0685], ["N", 0.6667, 0.8333, 0.0685], ["N", 0.5, 0.0, 0.0685], ["N", 0.6667, 0.3333, 0.0685], ["N", 0.8333, 0.6667, 0.0685], ["N", 0.8333, 0.1667, 0.0685], ["Ga", 0.0, 0.5, 0.1098], ["Ga", 0.1667, 0.8333, 0.1098], ["Ga", 0.0, 0.0, 0.1098], ["Ga", 0.1667, 0.3333, 0.1098], ["Ga", 0.3333, 0.6667, 0.1098], ["Ga", 0.3333, 0.1667, 0.1098], ["Ga", 0.5, 0.5, 0.1098], ["Ga", 0.6667, 0.8333, 0.1098], ["Ga", 0.5, 0.0, 0.1098], ["Ga", 0.6667, 0.3333, 0.1098], ["Ga", 0.8333, 0.6667, 0.1098], ["Ga", 0.8333, 0.1667, 0.1098], ["N", 0.1667, 0.6667, 0.1234], ["N", 0.3333, 1.0, 0.1234], ["N", 0.1667, 0.1667, 0.1234], ["N", 0.3333, 0.5, 0.1234], ["N", 0.5, 0.8333, 0.1234], ["N", 0.5, 0.3333, 0.1234], ["N", 0.6667, 0.6667, 0.1234], ["N", 0.8333, 1.0, 0.1234], ["N", 0.6667, 0.1667, 0.1234], ["N", 0.8333, 0.5, 0.1234], ["N", 0.0, 0.8333, 0.1234], ["N", 1.0, 0.3333, 0.1234], ["Ga", 0.1667, 0.6667, 0.1648], ["Ga", 0.3333, 1.0, 0.1648], ["Ga", 0.1667, 0.1667, 0.1648], ["Ga", 0.3333, 0.5, 0.1648], ["Ga", 0.5, 0.8333, 0.1648], ["Ga", 0.5, 0.3333, 0.1648], ["Ga", 0.6667, 0.6667, 0.1648], ["Ga", 0.8333, 1.0, 0.1648], ["Ga", 0.6667, 0.1667, 0.1648], ["Ga", 0.8333, 0.5, 0.1648], ["Ga", 0.0, 0.8333, 0.1648], ["Ga", 1.0, 0.3333, 0.1648], ["N", 0.0, 0.5, 0.1783], ["N", 0.1667, 0.8333, 0.1783], ["N", 0.0, 0.0, 0.1783], ["N", 0.1667, 0.3333, 0.1783], ["N", 0.3333, 0.6667, 0.1783], ["N", 0.3333, 0.1667, 0.1783], ["N", 0.5, 0.5, 0.1783], ["N", 0.6667, 0.8333, 0.1783], ["N", 0.5, 0.0, 0.1783], ["N", 0.6667, 0.3333, 0.1783], ["N", 0.8333, 0.6667, 0.1783], ["N", 0.8333, 0.1667, 0.1783], ["Ga", 0.0, 0.5, 0.2197], ["Ga", 0.1667, 0.8333, 0.2197], ["Ga", 0.0, 0.0, 0.2197], ["Ga", 0.1667, 0.3333, 0.2197], ["Ga", 0.3333, 0.6667, 0.2197], ["Ga", 0.3333, 0.1667, 0.2197], ["Ga", 0.5, 0.5, 0.2197], ["Ga", 0.6667, 0.8333, 0.2197], ["Ga", 0.5, 0.0, 0.2197], ["Ga", 0.6667, 0.3333, 0.2197], ["Ga", 0.8333, 0.6667, 0.2197], ["Ga", 0.8333, 0.1667, 0.2197], ["N", 0.1667, 0.6667, 0.2332], ["N", 0.3333, 1.0, 0.2332], ["N", 0.1667, 0.1667, 0.2332], ["N", 0.3333, 0.5, 0.2332], ["N", 0.5, 0.8333, 0.2332], ["N", 0.5, 0.3333, 0.2332], ["N", 0.6667, 0.6667, 0.2332], ["N", 0.8333, 1.0, 0.2332], ["N", 0.6667, 0.1667, 0.2332], ["N", 0.8333, 0.5, 0.2332], ["N", 0.0, 0.8333, 0.2332], ["N", 1.0, 0.3333, 0.2332], ["H", 0.3333, 1.0, 0.2548], ["H", 0.1667, 0.1667, 0.2548], ["H", 0.3333, 0.5, 0.2548], ["H", 0.5, 0.8333, 0.2548], ["H", 0.6667, 0.6667, 0.2548], ["H", 0.6667, 0.1667, 0.2548], ["H", 0.8333, 0.5, 0.2548], ["H", 0.0, 0.8333, 0.2548], ["H", 1.0, 0.3333, 0.2548], ["Zn", 0.5417, 0.275, 0.7124], ["Zn", 0.5921, 0.2534, 0.8441], ["O", 0.9942, 0.1982, 0.8], ["O", 0.5121, 0.3826, 0.8518], ["Zn", 0.3931, 0.9411, 0.8316], ["Zn", 0.1592, 0.0869, 0.6586], ["O", 0.9975, 0.0123, 0.7384], ["Zn", 0.9769, 0.352, 0.7899], ["O", 0.3709, 0.509, 0.729], ["Zn", 0.6719, 0.6724, 0.9382], ["O", 0.9921, 0.9827, 0.9621], ["Zn", 0.5181, 0.5124, 0.8221], ["O", 0.2303, 0.7489, 0.823], ["O", 0.2761, 0.9454, 0.7229], ["O", 0.3357, 0.8392, 0.6819], ["O", 0.9084, 0.7143, 0.7336], ["Zn", 0.4291, 0.4894, 0.7677], ["Zn", 0.3142, 0.1808, 0.8089], ["Zn", 0.1661, 0.3001, 0.8206], ["O", 0.615, 0.4171, 0.6823], ["O", 0.5595, 0.1293, 0.6887], ["O", 0.509, 0.5012, 0.631], ["O", 0.3457, 0.3676, 0.7998], ["Zn", 0.5235, 0.6878, 0.875], ["Ti", 0.5562, 0.7985, 0.7968], ["O", 0.8455, 0.1758, 0.6351], ["Ti", 0.7348, 0.2537, 0.7492], ["Zn", 0.9864, 0.3207, 0.9377], ["O", 0.8001, 0.7222, 0.681], ["O", 0.3328, 0.835, 0.92], ["O", 0.7417, 0.8812, 0.7807], ["O", 0.367, 0.3828, 0.675], ["O", 0.82, 0.165, 0.9596], ["Zn", 0.9369, 0.0585, 0.7732], ["Zn", 0.8328, 0.9993, 0.6509], ["Zn", 0.4265, 0.0431, 0.7791], ["Zn", 0.6524, 0.1485, 0.9412], ["O", 0.677, 0.4845, 0.9156], ["O", 0.6326, 0.5427, 0.7864], ["Zn", 0.9156, 0.4535, 0.8731], ["O", 0.3596, 0.325, 0.9138], ["Zn", 0.6988, 0.9404, 0.7416], ["Zn", 0.844, 0.0121, 0.936], ["Zn", 0.1625, 0.1868, 0.9287], ["Zn", 0.8124, 0.5468, 0.6981], ["O", 0.609, 0.9692, 0.9141], ["O", 0.2428, 0.0302, 0.7806], ["O", 0.183, 0.4826, 0.6782], ["O", 0.4242, 0.7967, 0.8666], ["Ti", 0.3279, 0.5162, 0.6562], ["O", 0.8424, 0.6686, 0.9602], ["O", 0.1272, 0.8204, 0.6317], ["Ti", 0.4957, 0.8233, 0.9381], ["Zn", 0.1709, 0.6872, 0.9446], ["O", 0.9301, 0.6732, 0.7921], ["O", 0.2126, 0.1878, 0.8477], ["Zn", 0.1945, 0.0478, 0.7427], ["Zn", 0.0595, 0.7612, 0.8221], ["O", 0.8225, 0.1449, 0.7415], ["O", 0.1415, 0.6629, 0.7243], ["O", 0.5015, 0.9261, 0.7982], ["Zn", 0.5122, 0.6908, 0.7142], ["O", 0.3646, 0.1828, 0.9612], ["O", 0.3049, 0.9529, 0.8714], ["O", 0.6569, 0.8392, 0.9604], ["O", 0.3526, 0.2377, 0.7259], ["O", 0.9946, 0.6481, 0.6773], ["Zn", 0.3561, 0.5018, 0.9411], ["Ti", 0.5046, 0.3529, 0.6511], ["O", 0.7808, 0.4376, 0.8463], ["O", 0.3381, 0.649, 0.6296], ["O", 0.1578, 0.8475, 0.9621], ["O", 0.5157, 0.4937, 0.9598], ["Ti", 0.0195, 0.3581, 0.6534], ["O", 0.0027, 0.508, 0.9595], ["O", 0.3302, 0.5142, 0.8701], ["Ti", 0.1623, 0.7851, 0.6972], ["O", 0.9925, 0.1737, 0.9165], ["O", 0.1134, 0.3105, 0.7311], ["O", 0.3334, 0.6698, 0.9614], ["O", 0.5158, 0.6888, 0.8274], ["O", 0.7876, 0.3327, 0.7844], ["Zn", 0.8685, 0.8015, 0.8778], ["O", 0.6874, 0.6778, 0.8674], ["Ti", 0.2565, 0.6097, 0.8525], ["O", 0.845, 0.837, 0.9174], ["O", 0.8454, 0.9881, 0.6924], ["Zn", 0.7711, 0.4881, 0.803], ["Ti", 0.8811, 0.8442, 0.711], ["Zn", 0.7749, 0.7111, 0.767], ["Ti", 0.8421, 0.5084, 0.935], ["Zn", 0.335, 0.0013, 0.9417], ["O", 0.8205, 0.6692, 0.6302], ["O", 0.6857, 0.3514, 0.9596], ["O", 0.3367, 0.1845, 0.6367], ["O", 0.5212, 0.9937, 0.6326], ["O", 0.1647, 0.478, 0.8242], ["O", 0.9164, 0.2739, 0.6869], ["O", 0.4968, 0.673, 0.9188], ["Zn", 0.4662, 0.8206, 0.651], ["Zn", 0.6757, 0.5023, 0.8738], ["O", 0.1651, 0.3525, 0.6324], ["O", 0.6691, 0.8428, 0.633], ["O", 0.6303, 0.3099, 0.632], ["O", 0.8732, 0.3938, 0.912], ["O", 0.1797, 0.3512, 0.9577], ["Zn", 0.3421, 0.3439, 0.8723], ["Zn", 0.1786, 0.0299, 0.8697], ["Zn", 0.2435, 0.6283, 0.7929], ["O", 0.5868, 0.0963, 0.8632], ["O", 0.7556, 0.392, 0.7266], ["O", 0.5203, 0.872, 0.7244], ["Ti", 0.2723, 0.3267, 0.7095], ["Ti", 0.4482, 0.9751, 0.7099], ["Zn", 0.0094, 0.6424, 0.7564], ["O", 0.7047, 0.7694, 0.7301], ["O", 0.1441, 0.9946, 0.9143], ["Ti", 0.5011, 0.3163, 0.9344], ["O", 0.5088, 0.1693, 0.9184], ["O", 0.4567, 0.1342, 0.8169], ["O", 0.4944, 0.9843, 0.9628], ["O", 0.4178, 0.6642, 0.7748], ["Ti", 0.473, 0.9626, 0.886], ["O", 0.1164, 0.1858, 0.6874], ["O", 0.9965, 0.6875, 0.9177], ["Ti", 0.006, 0.8569, 0.937], ["Zn", 0.1452, 0.7754, 0.8864], ["Zn", 0.1759, 0.511, 0.7318], ["O", 0.4868, 0.6713, 0.6739], ["Ti", 0.9756, 0.7737, 0.6529], ["O", 0.0835, 0.5192, 0.7689], ["Ti", 0.9628, 0.1694, 0.7088], ["Zn", 0.655, 0.163, 0.6514], ["O", 0.0309, 0.832, 0.8583], ["O", 0.9895, 0.9775, 0.635], ["Zn", 0.6578, 0.6799, 0.6521], ["O", 0.5457, 0.1276, 0.7461], ["O", 0.9821, 0.4666, 0.6327], ["O", 0.0709, 0.9039, 0.6858], ["O", 0.1111, 0.5891, 0.8743]]}, "structure_after_r2scan": {"lattice_angstrom": [[9.567, 5.524, 0.0], [-9.567, 5.524, 0.0], [0.0, 0.0, 47.29]], "sites_fractional": [["Ga", 0.9975, 0.497, 0.5938], ["Ga", 0.1627, 0.8303, 0.5937], ["Ga", 0.9979, 0.9946, 0.595], ["Ga", 0.1655, 0.3326, 0.5932], ["Ga", 0.3314, 0.6631, 0.5916], ["Ga", 0.3321, 0.165, 0.5963], ["Ga", 0.5002, 0.5001, 0.591], ["Ga", 0.6652, 0.8341, 0.5939], ["Ga", 0.5005, 0.9973, 0.5944], ["Ga", 0.6636, 0.3305, 0.5933], ["Ga", 0.8311, 0.6656, 0.5918], ["Ga", 0.8341, 0.1669, 0.5945], ["N", 0.1636, 0.664, 0.5801], ["N", 0.3326, 0.9994, 0.5816], ["N", 0.1654, 0.1637, 0.5816], ["N", 0.3318, 0.496, 0.5789], ["N", 0.4985, 0.8315, 0.5794], ["N", 0.4963, 0.3298, 0.5799], ["N", 0.6649, 0.6679, 0.5791], ["N", 0.8342, 0.0004, 0.5808], ["N", 0.6674, 0.1656, 0.5804], ["N", 0.8309, 0.4969, 0.5801], ["N", 0.9984, 0.8325, 0.579], ["N", 0.999, 0.3315, 0.5797], ["Ga", 0.1658, 0.6664, 0.5386], ["Ga", 0.3335, 0.0004, 0.5395], ["Ga", 0.1667, 0.1659, 0.5394], ["Ga", 0.3328, 0.4992, 0.538], ["Ga", 0.5004, 0.8337, 0.5385], ["Ga", 0.499, 0.332, 0.5386], ["Ga", 0.6666, 0.6676, 0.5381], ["Ga", 0.8339, 0.0004, 0.5391], ["Ga", 0.6671, 0.1664, 0.5389], ["Ga", 0.8331, 0.4994, 0.5386], ["Ga", 0.0001, 0.8339, 0.5383], ["Ga", 0.9996, 0.3329, 0.5386], ["N", 0.0, 0.5, 0.5249], ["N", 0.1667, 0.8333, 0.5249], ["N", 0.0, 0.0, 0.5249], ["N", 0.1667, 0.3333, 0.5249], ["N", 0.3333, 0.6667, 0.5249], ["N", 0.3333, 0.1667, 0.5249], ["N", 0.5, 0.5, 0.5249], ["N", 0.6667, 0.8333, 0.5249], ["N", 0.5, 0.0, 0.5249], ["N", 0.6667, 0.3333, 0.5249], ["N", 0.8333, 0.6667, 0.5249], ["N", 0.8333, 0.1667, 0.5249], ["Ga", 0.0, 0.5, 0.4835], ["Ga", 0.1667, 0.8333, 0.4835], ["Ga", 0.0, 0.0, 0.4835], ["Ga", 0.1667, 0.3333, 0.4835], ["Ga", 0.3333, 0.6667, 0.4835], ["Ga", 0.3333, 0.1667, 0.4835], ["Ga", 0.5, 0.5, 0.4835], ["Ga", 0.6667, 0.8333, 0.4835], ["Ga", 0.5, 0.0, 0.4835], ["Ga", 0.6667, 0.3333, 0.4835], ["Ga", 0.8333, 0.6667, 0.4835], ["Ga", 0.8333, 0.1667, 0.4835], ["N", 0.1667, 0.6667, 0.4699], ["N", 0.3333, 1.0, 0.4699], ["N", 0.1667, 0.1667, 0.4699], ["N", 0.3333, 0.5, 0.4699], ["N", 0.5, 0.8333, 0.4699], ["N", 0.5, 0.3333, 0.4699], ["N", 0.6667, 0.6667, 0.4699], ["N", 0.8333, 1.0, 0.4699], ["N", 0.6667, 0.1667, 0.4699], ["N", 0.8333, 0.5, 0.4699], ["N", 0.0, 0.8333, 0.4699], ["N", 1.0, 0.3333, 0.4699], ["Ga", 0.1667, 0.6667, 0.4286], ["Ga", 0.3333, 1.0, 0.4286], ["Ga", 0.1667, 0.1667, 0.4286], ["Ga", 0.3333, 0.5, 0.4286], ["Ga", 0.5, 0.8333, 0.4286], ["Ga", 0.5, 0.3333, 0.4286], ["Ga", 0.6667, 0.6667, 0.4286], ["Ga", 0.8333, 1.0, 0.4286], ["Ga", 0.6667, 0.1667, 0.4286], ["Ga", 0.8333, 0.5, 0.4286], ["Ga", 0.0, 0.8333, 0.4286], ["Ga", 1.0, 0.3333, 0.4286], ["N", 0.0, 0.5, 0.415], ["N", 0.1667, 0.8333, 0.415], ["N", 0.0, 0.0, 0.415], ["N", 0.1667, 0.3333, 0.415], ["N", 0.3333, 0.6667, 0.415], ["N", 0.3333, 0.1667, 0.415], ["N", 0.5, 0.5, 0.415], ["N", 0.6667, 0.8333, 0.415], ["N", 0.5, 0.0, 0.415], ["N", 0.6667, 0.3333, 0.415], ["N", 0.8333, 0.6667, 0.415], ["N", 0.8333, 0.1667, 0.415], ["Ga", 0.0, 0.5, 0.3736], ["Ga", 0.1667, 0.8333, 0.3736], ["Ga", 0.0, 0.0, 0.3736], ["Ga", 0.1667, 0.3333, 0.3736], ["Ga", 0.3333, 0.6667, 0.3736], ["Ga", 0.3333, 0.1667, 0.3736], ["Ga", 0.5, 0.5, 0.3736], ["Ga", 0.6667, 0.8333, 0.3736], ["Ga", 0.5, 0.0, 0.3736], ["Ga", 0.6667, 0.3333, 0.3736], ["Ga", 0.8333, 0.6667, 0.3736], ["Ga", 0.8333, 0.1667, 0.3736], ["N", 0.1667, 0.6667, 0.3601], ["N", 0.3333, 1.0, 0.3601], ["N", 0.1667, 0.1667, 0.3601], ["N", 0.3333, 0.5, 0.3601], ["N", 0.5, 0.8333, 0.3601], ["N", 0.5, 0.3333, 0.3601], ["N", 0.6667, 0.6667, 0.3601], ["N", 0.8333, 1.0, 0.3601], ["N", 0.6667, 0.1667, 0.3601], ["N", 0.8333, 0.5, 0.3601], ["N", 0.0, 0.8333, 0.3601], ["N", 1.0, 0.3333, 0.3601], ["H", 0.3333, 1.0, 0.3385], ["H", 0.1667, 0.1667, 0.3385], ["H", 0.3333, 0.5, 0.3385], ["H", 0.5, 0.8333, 0.3385], ["H", 0.6667, 0.6667, 0.3385], ["H", 0.6667, 0.1667, 0.3385], ["H", 0.8333, 0.5, 0.3385], ["H", 0.0, 0.8333, 0.3385], ["H", 1.0, 0.3333, 0.3385], ["Ga", 0.0013, 0.5017, 0.9992], ["Ga", 0.1657, 0.8372, 0.0013], ["Ga", 0.0008, 0.0007, 0.0008], ["Ga", 0.1704, 0.3369, 0.9973], ["Ga", 0.3354, 0.668, 0.0008], ["Ga", 0.338, 0.1711, 0.9999], ["Ga", 0.505, 0.5011, 0.9991], ["Ga", 0.6675, 0.8366, 0.9998], ["Ga", 0.4994, 0.9989, 0.0014], ["Ga", 0.6705, 0.3373, 0.9994], ["Ga", 0.8359, 0.6686, 0.9996], ["Ga", 0.8319, 0.1675, 0.9989], ["N", 0.1675, 0.6687, 0.0132], ["N", 0.3336, 0.0026, 0.0139], ["N", 0.1693, 0.1703, 0.0124], ["N", 0.3366, 0.5004, 0.0127], ["N", 0.5011, 0.8333, 0.0144], ["N", 0.5045, 0.3363, 0.0136], ["N", 0.6692, 0.6696, 0.0128], ["N", 0.8342, 0.003, 0.0132], ["N", 0.6672, 0.1692, 0.0132], ["N", 0.8362, 0.5023, 0.0134], ["N", 0.999, 0.8341, 0.0144], ["N", 0.0022, 0.3344, 0.012], ["Ga", 0.1665, 0.6667, 0.0547], ["Ga", 0.3334, 0.0006, 0.055], ["Ga", 0.1673, 0.1678, 0.0542], ["Ga", 0.3337, 0.4994, 0.0543], ["Ga", 0.5003, 0.8331, 0.0552], ["Ga", 0.501, 0.3339, 0.0547], ["Ga", 0.667, 0.667, 0.0544], ["Ga", 0.8332, 0.0005, 0.0546], ["Ga", 0.6671, 0.1675, 0.0546], ["Ga", 0.8337, 0.5003, 0.0546], ["Ga", 0.9994, 0.8331, 0.0552], ["Ga", 0.0006, 0.3334, 0.054], ["N", 0.0, 0.5, 0.0685], ["N", 0.1667, 0.8333, 0.0685], ["N", 0.0, 0.0, 0.0685], ["N", 0.1667, 0.3333, 0.0685], ["N", 0.3333, 0.6667, 0.0685], ["N", 0.3333, 0.1667, 0.0685], ["N", 0.5, 0.5, 0.0685], ["N", 0.6667, 0.8333, 0.0685], ["N", 0.5, 0.0, 0.0685], ["N", 0.6667, 0.3333, 0.0685], ["N", 0.8333, 0.6667, 0.0685], ["N", 0.8333, 0.1667, 0.0685], ["Ga", 0.0, 0.5, 0.1098], ["Ga", 0.1667, 0.8333, 0.1098], ["Ga", 0.0, 0.0, 0.1098], ["Ga", 0.1667, 0.3333, 0.1098], ["Ga", 0.3333, 0.6667, 0.1098], ["Ga", 0.3333, 0.1667, 0.1098], ["Ga", 0.5, 0.5, 0.1098], ["Ga", 0.6667, 0.8333, 0.1098], ["Ga", 0.5, 0.0, 0.1098], ["Ga", 0.6667, 0.3333, 0.1098], ["Ga", 0.8333, 0.6667, 0.1098], ["Ga", 0.8333, 0.1667, 0.1098], ["N", 0.1667, 0.6667, 0.1234], ["N", 0.3333, 1.0, 0.1234], ["N", 0.1667, 0.1667, 0.1234], ["N", 0.3333, 0.5, 0.1234], ["N", 0.5, 0.8333, 0.1234], ["N", 0.5, 0.3333, 0.1234], ["N", 0.6667, 0.6667, 0.1234], ["N", 0.8333, 1.0, 0.1234], ["N", 0.6667, 0.1667, 0.1234], ["N", 0.8333, 0.5, 0.1234], ["N", 0.0, 0.8333, 0.1234], ["N", 1.0, 0.3333, 0.1234], ["Ga", 0.1667, 0.6667, 0.1648], ["Ga", 0.3333, 1.0, 0.1648], ["Ga", 0.1667, 0.1667, 0.1648], ["Ga", 0.3333, 0.5, 0.1648], ["Ga", 0.5, 0.8333, 0.1648], ["Ga", 0.5, 0.3333, 0.1648], ["Ga", 0.6667, 0.6667, 0.1648], ["Ga", 0.8333, 1.0, 0.1648], ["Ga", 0.6667, 0.1667, 0.1648], ["Ga", 0.8333, 0.5, 0.1648], ["Ga", 0.0, 0.8333, 0.1648], ["Ga", 1.0, 0.3333, 0.1648], ["N", 0.0, 0.5, 0.1783], ["N", 0.1667, 0.8333, 0.1783], ["N", 0.0, 0.0, 0.1783], ["N", 0.1667, 0.3333, 0.1783], ["N", 0.3333, 0.6667, 0.1783], ["N", 0.3333, 0.1667, 0.1783], ["N", 0.5, 0.5, 0.1783], ["N", 0.6667, 0.8333, 0.1783], ["N", 0.5, 0.0, 0.1783], ["N", 0.6667, 0.3333, 0.1783], ["N", 0.8333, 0.6667, 0.1783], ["N", 0.8333, 0.1667, 0.1783], ["Ga", 0.0, 0.5, 0.2197], ["Ga", 0.1667, 0.8333, 0.2197], ["Ga", 0.0, 0.0, 0.2197], ["Ga", 0.1667, 0.3333, 0.2197], ["Ga", 0.3333, 0.6667, 0.2197], ["Ga", 0.3333, 0.1667, 0.2197], ["Ga", 0.5, 0.5, 0.2197], ["Ga", 0.6667, 0.8333, 0.2197], ["Ga", 0.5, 0.0, 0.2197], ["Ga", 0.6667, 0.3333, 0.2197], ["Ga", 0.8333, 0.6667, 0.2197], ["Ga", 0.8333, 0.1667, 0.2197], ["N", 0.1667, 0.6667, 0.2332], ["N", 0.3333, 1.0, 0.2332], ["N", 0.1667, 0.1667, 0.2332], ["N", 0.3333, 0.5, 0.2332], ["N", 0.5, 0.8333, 0.2332], ["N", 0.5, 0.3333, 0.2332], ["N", 0.6667, 0.6667, 0.2332], ["N", 0.8333, 1.0, 0.2332], ["N", 0.6667, 0.1667, 0.2332], ["N", 0.8333, 0.5, 0.2332], ["N", 0.0, 0.8333, 0.2332], ["N", 1.0, 0.3333, 0.2332], ["H", 0.3333, 1.0, 0.2548], ["H", 0.1667, 0.1667, 0.2548], ["H", 0.3333, 0.5, 0.2548], ["H", 0.5, 0.8333, 0.2548], ["H", 0.6667, 0.6667, 0.2548], ["H", 0.6667, 0.1667, 0.2548], ["H", 0.8333, 0.5, 0.2548], ["H", 0.0, 0.8333, 0.2548], ["H", 1.0, 0.3333, 0.2548], ["Zn", 0.5434, 0.2735, 0.7127], ["Zn", 0.5946, 0.2543, 0.8448], ["O", 0.9952, 0.1965, 0.8003], ["O", 0.5137, 0.3826, 0.8521], ["Zn", 0.3916, 0.9368, 0.832], ["Zn", 0.1593, 0.0824, 0.659], ["O", 0.9971, 0.0065, 0.7391], ["Zn", 0.9778, 0.3515, 0.7912], ["O", 0.3705, 0.5043, 0.7293], ["Zn", 0.6723, 0.6728, 0.9386], ["O", 0.9928, 0.9831, 0.9621], ["Zn", 0.5164, 0.5081, 0.8222], ["O", 0.2299, 0.7468, 0.8231], ["O", 0.2742, 0.9404, 0.7234], ["O", 0.3359, 0.8379, 0.6821], ["O", 0.9073, 0.7078, 0.7331], ["Zn", 0.428, 0.4866, 0.7682], ["Zn", 0.3149, 0.1775, 0.8099], ["Zn", 0.1662, 0.2985, 0.8214], ["O", 0.6146, 0.4158, 0.6826], ["O", 0.557, 0.1269, 0.6889], ["O", 0.5094, 0.4999, 0.6311], ["O", 0.345, 0.3634, 0.8], ["Zn", 0.5258, 0.6903, 0.875], ["Ti", 0.5568, 0.7957, 0.7978], ["O", 0.8456, 0.175, 0.6349], ["Ti", 0.7342, 0.249, 0.7499], ["Zn", 0.9861, 0.3193, 0.9374], ["O", 0.8017, 0.7222, 0.681], ["O", 0.3304, 0.834, 0.9199], ["O", 0.7417, 0.8772, 0.7814], ["O", 0.3661, 0.3819, 0.6752], ["O", 0.8193, 0.1644, 0.9595], ["Zn", 0.9362, 0.0562, 0.7737], ["Zn", 0.8343, 0.9989, 0.651], ["Zn", 0.4302, 0.0431, 0.7801], ["Zn", 0.6512, 0.1481, 0.9417], ["O", 0.6767, 0.482, 0.9155], ["O", 0.6328, 0.5392, 0.7868], ["Zn", 0.919, 0.4577, 0.8733], ["O", 0.3609, 0.3247, 0.9141], ["Zn", 0.6958, 0.9353, 0.7432], ["Zn", 0.8446, 0.0116, 0.9365], ["Zn", 0.1638, 0.1861, 0.9297], ["Zn", 0.812, 0.5458, 0.6992], ["O", 0.6079, 0.9685, 0.9145], ["O", 0.2445, 0.027, 0.7815], ["O", 0.181, 0.4813, 0.6782], ["O", 0.4272, 0.7998, 0.8665], ["Ti", 0.327, 0.5152, 0.6566], ["O", 0.8421, 0.6674, 0.9602], ["O", 0.1256, 0.8165, 0.6316], ["Ti", 0.4952, 0.8217, 0.9382], ["Zn", 0.1714, 0.685, 0.9449], ["O", 0.9313, 0.6736, 0.7919], ["O", 0.2146, 0.1875, 0.8482], ["Zn", 0.1954, 0.0442, 0.7437], ["Zn", 0.0603, 0.7614, 0.8224], ["O", 0.8215, 0.1406, 0.7418], ["O", 0.1417, 0.6583, 0.7244], ["O", 0.5026, 0.9235, 0.7989], ["Zn", 0.5109, 0.6872, 0.7147], ["O", 0.3624, 0.1814, 0.961], ["O", 0.309, 0.9561, 0.8712], ["O", 0.657, 0.8399, 0.9605], ["O", 0.3526, 0.2319, 0.7255], ["O", 0.994, 0.6437, 0.6778], ["Zn", 0.3566, 0.5009, 0.941], ["Ti", 0.5034, 0.352, 0.6514], ["O", 0.7828, 0.4396, 0.8464], ["O", 0.3392, 0.6483, 0.6298], ["O", 0.1552, 0.8445, 0.962], ["O", 0.5171, 0.4939, 0.9598], ["Ti", 0.0192, 0.3575, 0.6535], ["O", 0.0024, 0.5081, 0.9594], ["O", 0.3301, 0.5137, 0.8712], ["Ti", 0.1625, 0.7824, 0.6977], ["O", 0.9937, 0.1717, 0.9166], ["O", 0.1132, 0.3071, 0.7312], ["O", 0.3339, 0.6691, 0.9614], ["O", 0.5093, 0.6811, 0.8281], ["O", 0.7887, 0.3314, 0.7847], ["Zn", 0.8717, 0.8014, 0.8783], ["O", 0.69, 0.6806, 0.8675], ["Ti", 0.2588, 0.609, 0.853], ["O", 0.8441, 0.8358, 0.9177], ["O", 0.8468, 0.9853, 0.6926], ["Zn", 0.7734, 0.4878, 0.8034], ["Ti", 0.8792, 0.8418, 0.7117], ["Zn", 0.7773, 0.7088, 0.7678], ["Ti", 0.8432, 0.5091, 0.9349], ["Zn", 0.3329, 0.0005, 0.9418], ["O", 0.8201, 0.6685, 0.6303], ["O", 0.6856, 0.3508, 0.9596], ["O", 0.3357, 0.1843, 0.6367], ["O", 0.5205, 0.9928, 0.6326], ["O", 0.1664, 0.4771, 0.8246], ["O", 0.9166, 0.2696, 0.6867], ["O", 0.4974, 0.6731, 0.9188], ["Zn", 0.4668, 0.82, 0.6514], ["Zn", 0.6773, 0.5047, 0.874], ["O", 0.1651, 0.3522, 0.6325], ["O", 0.6694, 0.8421, 0.6331], ["O", 0.6287, 0.3091, 0.6321], ["O", 0.8765, 0.3954, 0.912], ["O", 0.18, 0.3508, 0.9576], ["Zn", 0.3442, 0.3441, 0.8728], ["Zn", 0.1797, 0.0298, 0.8706], ["Zn", 0.2459, 0.6283, 0.7934], ["O", 0.5933, 0.1011, 0.8644], ["O", 0.7538, 0.385, 0.7266], ["O", 0.523, 0.8706, 0.7238], ["Ti", 0.2724, 0.3224, 0.7098], ["Ti", 0.4478, 0.9727, 0.7103], ["Zn", 0.0108, 0.6401, 0.7566], ["O", 0.705, 0.7666, 0.7305], ["O", 0.1446, 0.9938, 0.9145], ["Ti", 0.5029, 0.3161, 0.9344], ["O", 0.509, 0.1683, 0.9183], ["O", 0.459, 0.1321, 0.8179], ["O", 0.4924, 0.9831, 0.9628], ["O", 0.4209, 0.6641, 0.775], ["Ti", 0.4767, 0.9667, 0.8863], ["O", 0.1169, 0.1826, 0.6879], ["O", 0.9936, 0.687, 0.9172], ["Ti", 0.0051, 0.8553, 0.9372], ["Zn", 0.1512, 0.7776, 0.8872], ["Zn", 0.1746, 0.5066, 0.7327], ["O", 0.4867, 0.6695, 0.6742], ["Ti", 0.9756, 0.7684, 0.6534], ["O", 0.0849, 0.5176, 0.7696], ["Ti", 0.9623, 0.1664, 0.7091], ["Zn", 0.6533, 0.162, 0.6517], ["O", 0.0336, 0.8324, 0.8586], ["O", 0.9907, 0.978, 0.6348], ["Zn", 0.658, 0.6797, 0.6525], ["O", 0.5451, 0.1225, 0.7464], ["O", 0.9826, 0.4657, 0.6325], ["O", 0.0729, 0.9007, 0.6854], ["O", 0.1143, 0.5918, 0.8746]]}, "definitions": "The barrier for holes is the channel's valence edge less the insulator's, and that for electrons is the insulator's conduction edge less the channel's. By our own rule, the glass's valence edge passes over one filled level for every 20 anions, which in oxides usually puts it 0.2 to 0.7 eV under the highest, and with nitrogen can put it further. Its conduction edge passes over up to as many empty levels that are spread over fewer than ten atoms.", "run_times": ["r²SCAN and HSE06 on the channel's crystal (4 atoms): 11 s on 16 vCPUs (Intel Xeon).", "melt, quench and vibrations of the glass with PET-MAD, 6 runs (124 atoms): 2,600 to 3,142 s each on 4 vCPUs (AMD EPYC).", "r²SCAN relaxation of the glass in the DFT code, 6 runs (124 atoms): 195 to 1,601 s each on 16 vCPUs (AMD EPYC, Intel Xeon).", "levels of the glass in the DFT code, once with HSE06 and twice with dielectric-dependent PBE0, 6 runs (124 atoms): 443 to 730 s each on 16 vCPUs (AMD EPYC, Intel Xeon).", "melt and quench of the insulator on the channel with PET-MAD, 10 runs (308 atoms): 1,702 to 4,162 s each on 16 vCPUs (AMD EPYC).", "r²SCAN relaxation of the stack in the DFT code, 10 runs (398 atoms): 483 to 1,217 s each on 16 vCPUs (AMD EPYC, Intel Xeon)."]}